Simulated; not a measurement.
{"formula": "ZnTeO4", "space_group": "P2/c", "property": "refractive index and optical absorption", "method": {"name": "r²SCAN by independent particles, moved to HSE06's gap, without excitons, local fields, phonons or spin–orbit coupling", "program": "dft", "known_error": "In our tests on 54 crystals with direct gaps over 1.2 eV, it missed the refractive index measured below the gap by 3% on average, while Abbe numbers were about a quarter too high, and absorption near the edge was often only half the measured."}, "notes": ["If p, d or f levels of Te form a band edge, spin–orbit coupling mixes them, which can brighten a weak or forbidden transition, though not one that parity forbids, and can shrink the spread between polarisations.", "The onsets share the error of HSE06's gap. In our tests on 31 oxides and halides of Zn, Cd, Ga, In, Ge, Sn or Sb, HSE06's gap was nearly always narrower than the measured one, by 0.55 eV on average.", "The remaining notes are on the crystal's structure and ground state.", "The gap of an oxide of Zn, Cd, In or tetravalent Sn in r²SCAN is often half the real one."], "values": {"refractive_index_at_long_wavelengths": 2.01, "electronic_permittivity": 4.04, "refractive_index_at_589_nm": 2.07, "refractive_index_at_589_nm_by_polarisation": {"at 21° from a": 2.03, "along b": 2.07, "at 25° from c": 2.1}, "birefringence_at_long_wavelengths": 0.07, "birefringence_at_589_nm": 0.073, "abbe_number": 23, "onset_of_direct_absorption_at_1_per_μm_eV": 3.27, "onset_above_band_gap_eV": 0.56, "onset_of_direct_absorption_at_10_per_μm_eV": 4.22, "direct_absorption_at_589_nm_per_μm": 0, "efficiency_of_an_ideal_solar_cell_0.5_μm_thick_by_direct_absorption_percent": 2.1}, "structure": {"cell": {"a": 4.702, "b": 5.661, "c": 5.042, "beta": 94.15}, "sites": [["Zn", "2e", 0, 0.1541, 0.25], ["Te", "2f", 0.5, 0.6639, 0.25], ["O", "4g", 0.2406, 0.1236, 0.5921], ["O", "4g", 0.2817, 0.3962, 0.0624]], "relaxed_in": "r²SCAN", "starting_structure": "a calculated one, made by putting other elements into a structure from the Materials Project or the Crystallography Open Database and relaxing it with the learned potential PET-OMat"}, "ground_state": {"method": "r²SCAN", "program": "dft", "energy_above_hull_meV_per_atom": 0, "magnetic_order": "none"}, "notes_on_the_results": {"notes": ["Every transition is moved up by 1.17 eV, which makes the least direct gap 3.04 eV, as in HSE06. The band gap in HSE06 is 2.71 eV, and without phonons nothing is absorbed between the two.", "The transition across r²SCAN's least direct gap, at Γ, is weak: its Kane energy 2|p|²/m is 0.11 eV, as a mean over polarisations. The first transition at that point whose mean Kane energy is 1 eV or more lies 0.20 eV higher.", "Some polarisation reaches 1 per μm at 3.22 eV, and at 3.43 eV all of them do, a spread of 0.21 eV. The first polarisation lies at 27° from a and the last along b, 90° apart.", "Up to 10 eV, the mean ε₂, smoothed, has a peak of 2.4 at 5.8 eV.", "Sunlight (AM1.5G) offers 3.9 mA/cm² above the band gap of 2.71 eV, of which a film 500 nm thick on a mirror, with no reflection at its front, absorbs 0.9 by direct transitions. With only the radiative loss of a perfect absorber with that gap, a film's efficiency would be 2.1%. With so indirect a gap a real film also absorbs with a phonon's help, as silicon does, and could be far more efficient."]}, "run_times": {"this_property": ["HSE06 single point with band energies (12 atoms, 108 k-points, bands at 5 k-points): 35 s on 16 vCPUs (AMD EPYC).", "r²SCAN single point with independent-particle optics, 2 runs (12 atoms, 120 k-points): 17 s (1 k-point for the optics, 17 empty bands) and 3.2 min (32 empty bands) on 4 vCPUs (AMD EPYC).", "Together these used 23 vCPU-minutes."]}}